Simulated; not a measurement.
{"kind": "a ferroelectric domain wall in a random alloy", "material": "Al₀.₆₆₇Ga₀.₃₃₃N", "phase": "wurtzite (P6₃mc), whose non-polar parent has flat hexagonal layers. That phase is assumed, and needn't be the stable one, nor switch in practice", "condition": "on its own relaxed lattice", "wall": "180° wall on (21-30), an IDB* with a kink every 2½ cells, whose step moves those kinks", "method": "Plane-wave PAW DFT at 0 K, with no applied field and no zero-point energy, in the DFT code, whose builds are named with the runs below. The main method is r²SCAN+rVV10, on whose forces the structures were relaxed. The periodic cell has 216 sites and two walls, and is 28 Å long. It holds one random arrangement (number 3), with the guests spread evenly over the planes, and its lattice is the single domain's, relaxed in the host's shape. The wall's energy is the mean of four walls, from two cells in which the domains have changed places, so that the alloy's local preference for either domain cancels. One wall was then put at four places, 1.0 Å apart, which climbing elastic bands join. The learned potential PET-MAD proposed starts and steps. It relaxed 6 shaken copies of each single domain, 11 of each place of the wall and several starting paths for each band, and DFT tried the lowest. A copy of a single domain in which a row had reversed wasn't counted, though in a rich alloy one can be lower. The values in r²SCAN, PBEsol, LDA and HSE06 are single points on the main method's structures, stretched as each one's lattice of the pure host is, which tend to agree better than separate relaxations would. In a rich alloy the pure host's stretch leaves the other methods under stress. The DFT code's energies are on a shifted 2×2×1 k-mesh, at a cutoff of 540 eV (510 in HSE06). Its search for lower electronic states was on for each of those points, which were closed shells, without spin. Each step reverses only two columns, so its barrier goes by the few cations in those, and no mean is given.", "numerical_checks": "One arrangement in a small cell is only a sample. Along one series of AlScN the wall's energy strayed from a smooth trend by up to about 20%. Barriers hold only for the cell that is named, since in AlN eight lone defects' effects on one changed by 100% of their mean size, on average, in a cell of twice the area.", "series": ["The 180° wall on (21-30), an IDB* with a kink every 2½ cells, whose step moves those kinks, in AlN alloyed with Ga, in arrangement 3, changing the share of its Al that is replaced", "The 180° wall on (21-30), an IDB* with a kink every 2½ cells, whose step moves those kinks, in AlN with about 33% of its Al replaced, in arrangement 3, changing the guests"], "lab_check": "No measured barrier or binding energy was found, nor any directly measured wall energy, so those are unchecked. The main method met five of six marks on walls' structure and gap, which were set beforehand. At GaN's (10-10) wall one domain's Ga layers lie 7.5 pm along c from the other's N layers, against a measured 8 ± 1 (7% less), and the wall expands by 4.7 pm, against 0 ± 4, which is the miss (1.7% of the planes' spacing; Labat et al., doi:10.1021/acsnano.5b03857). That plane is lower than (11-20), as is seen. The gap there is unchanged within 0.4%, where luminescence suggests a fall of 0.55% (arXiv:1607.04036). That met its mark only barely, so small changes of a gap shouldn't be trusted. In GaN with 31% Sc, the steps between facing columns are 2% larger for the metals, and 15% smaller for N, than those imaged in a film that its authors modelled at that share (arXiv:2312.08645).", "wall_energy_mJ_per_m2": {"r²SCAN+rVV10": 329, "r²SCAN": 313, "PBEsol": 317, "LDA": 337, "HSE06": 313}, "agreement": "The methods agree on the sign of the wall's energy, and span 7% of the largest value.", "frame": "The wall lies in the xy plane, with the domain A above it and B below, and a step moves it upwards, so that B grows. From the non-polar parent, A's cations are shifted against its anions towards +x, and B's towards −x, and at a 90° wall both towards +z as well. A row is a line of atoms along x.", "steps": [{"band": 1, "cations_in_the_rows_that_reverse": {"Al": 3, "Ga": 1}, "barrier_upwards_and_downwards_eV": {"r²SCAN+rVV10": [1.18, 1.243], "r²SCAN": [1.186, 1.245], "PBEsol": [1.082, 1.144], "LDA": [1.125, 1.174], "HSE06": [1.177, 1.227]}}, {"band": 2, "cations_in_the_rows_that_reverse": {"Al": 3, "Ga": 1}, "barrier_upwards_and_downwards_eV": {"r²SCAN+rVV10": [1.248, 1.192], "r²SCAN": [1.252, 1.197], "PBEsol": [1.149, 1.094], "LDA": [1.182, 1.137], "HSE06": [1.234, 1.187]}}, {"band": 3, "cations_in_the_rows_that_reverse": {"Ga": 2, "Al": 2}, "barrier_upwards_and_downwards_eV": {"r²SCAN+rVV10": [1.153, 1.189], "r²SCAN": [1.159, 1.195], "PBEsol": [1.06, 1.094], "LDA": [1.103, 1.132], "HSE06": [1.151, 1.183]}}], "in_r²SCAN+rVV10": {"lattice_Å": {"a": 3.126, "c": 5.049}, "shift_between_the_domains_as_a_share_of_the_pure_host's": 1.036, "wall's_area_in_the_cell_Å2": 83.5, "pure_host's_wall_energy_mJ_per_m2": 292, "bonds_and_charges": {"about": "An ion's neighbours are the counter-ions within 1.27 times the mean of its three shortest bonds.", "in_a_single_domain": {"Ga": {"ions_by_number_of_neighbours": {"4": 36}, "shortest_mean_longest_bond_Å": [1.924, 1.943, 1.965], "least_and_most_Bader_charge": [1.65, 1.67]}, "N": {"least_and_most_Bader_charge": [-2.5, -1.68]}, "Al": {"ions_by_number_of_neighbours": {"4": 72}, "shortest_mean_longest_bond_Å": [1.874, 1.89, 1.91], "least_and_most_Bader_charge": [2.5, 2.5]}}, "within_2.9_Å_of_the_walls": {"Ga": {"ions_by_number_of_neighbours": {"4": 16}, "shortest_mean_longest_bond_Å": [1.893, 1.938, 2.007], "least_and_most_Bader_charge": [1.65, 1.68]}, "N": {"least_and_most_Bader_charge": [-2.5, -1.87]}, "Al": {"ions_by_number_of_neighbours": {"4": 32}, "shortest_mean_longest_bond_Å": [1.845, 1.883, 1.921], "least_and_most_Bader_charge": [2.5, 2.5]}}}}, "gap_on_the_k-mesh,_which_misses_Γ,_in_a_single_domain_and_with_the_walls_eV": {"r²SCAN+rVV10": [4.78, 4.67], "HSE06": [5.61, 5.51]}, "structure_in_r²SCAN+rVV10": {"about": "The atoms within 2.9 Å of the plane where the domains were joined, in Å.", "cell": [[10.098, 0.0, 0.0], [0.0, 8.271, 0.0], [-0.018, 2.952, 27.711]], "atoms": ["Ga -0.425 2.367 -2.755", "N 2.712 2.401 -2.775", "Al 4.607 2.360 -2.745", "N 7.738 2.408 -2.748", "Al 2.079 4.141 -2.407", "N 0.192 4.170 -2.401", "Al 7.152 4.152 -2.396", "N 5.269 4.091 -2.432", "Al -0.433 7.667 -1.723", "N 2.729 7.625 -1.734", "Al 4.614 7.694 -1.725", "N 7.779 7.637 -1.732", "Ga 2.119 1.155 -1.429", "N 0.129 1.138 -1.389", "Ga 7.159 1.160 -1.417", "N 5.154 1.181 -1.399", "Al -0.434 4.752 -0.729", "N 2.672 4.754 -0.745", "Ga 4.652 4.758 -0.735", "N 7.744 4.747 -0.719", "Al 2.096 6.480 -0.382", "N 0.186 6.476 -0.415", "Al 7.167 6.484 -0.379", "N 5.264 6.531 -0.420", "Al 0.244 1.786 0.373", "N 2.147 1.742 0.417", "Al 5.307 1.788 0.381", "N 7.212 1.791 0.416", "Ga 2.770 3.510 0.738", "N -0.358 3.514 0.689", "Al 7.821 3.524 0.723", "N 4.750 3.516 0.749", "Ga 0.235 7.109 1.419", "N 2.241 7.091 1.403", "Ga 5.297 7.109 1.431", "N 7.292 7.100 1.401", "Al 2.802 0.578 1.715", "N -0.392 0.628 1.694", "Al 7.828 0.593 1.714", "N 4.685 0.638 1.729", "Ga 0.255 4.133 2.411", "N 2.196 4.154 2.456", "Al 5.325 4.132 2.414", "N 7.226 4.146 2.404", "Al 2.796 5.909 2.744", "N -0.385 5.919 2.791", "Al 7.828 5.906 2.737", "N 4.687 5.870 2.778"]}, "run_times": ["r²SCAN+rVV10 relaxation of the unit cell, with starts or steps proposed by the learned potential PET-MAD, and its Berry phases (4 atoms): 26 s on 8 vCPUs (AMD EPYC).", "r²SCAN+rVV10 relaxations and elastic bands of a clean wall in the DFT code, with starts or steps proposed by the learned potential PET-MAD (108 atoms): 710 s on 8 vCPUs (AMD EPYC).", "r²SCAN+rVV10 single points, with a search for lower electronic states (108 atoms): 142 s on 8 vCPUs (AMD EPYC).", "r²SCAN+rVV10 relaxations of the alloy's two single domains, in the DFT code, with starts or steps proposed by the learned potential PET-MAD (216 atoms): 281 s on 16 vCPUs (Intel Xeon).", "r²SCAN+rVV10 relaxations of the alloy with the wall at one place, in the DFT code, with starts or steps proposed by the learned potential PET-MAD, 5 runs (216 atoms): 189 to 269 s each on 16 vCPUs (AMD EPYC, Intel Xeon).", "r²SCAN+rVV10 elastic bands of one step of the wall, in the DFT code, with starts or steps proposed by the learned potential PET-MAD, 3 runs (216 atoms): 791 to 2,071 s each on 16 vCPUs (AMD EPYC, Intel Xeon).", "r²SCAN+rVV10 single points, with a search for lower electronic states (216 atoms): 389 s on 16 vCPUs (AMD EPYC).", "r²SCAN relaxation of the unit cell, with starts or steps proposed by the learned potential PET-MAD, and its Berry phases (4 atoms): 22 s on 8 vCPUs (AMD EPYC).", "r²SCAN single points, with a search for lower electronic states (216 atoms): 1,058 s on 16 vCPUs (Intel Xeon).", "PBEsol relaxation of the unit cell, with starts or steps proposed by the learned potential PET-MAD, and its Berry phases (4 atoms): 20 s on 8 vCPUs (AMD EPYC).", "PBEsol single points, with a search for lower electronic states (216 atoms): 435 s on 16 vCPUs (Intel Xeon).", "LDA relaxation of the unit cell, with starts or steps proposed by the learned potential PET-MAD, and its Berry phases (4 atoms): 17 s on 8 vCPUs (AMD EPYC).", "LDA single points, with a search for lower electronic states (216 atoms): 546 s on 16 vCPUs (Intel Xeon).", "HSE06 relaxation of the unit cell, with starts or steps proposed by the learned potential PET-MAD (4 atoms): 19 s on 8 vCPUs (AMD EPYC).", "HSE06 single points, with a search for lower electronic states (216 atoms): 8,132 s on 16 vCPUs (AMD EPYC)."]}